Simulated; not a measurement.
{"formula": "ZnP2S6", "space_group": "C2/c", "property": "point defect", "of": {"defect": "Al on Zn's site"}, "method": {"name": "HSE06 supercell at one k-point, with the atoms held where r²SCAN left them after a search in PBEsol, and corrected for its size", "program": "VASP 6.6.1, with our DFT code for the band gap and the permittivities, and pydefect 0.10.1 for the correction"}, "notes": ["Charges from +1 to −1 were calculated, in a supercell of 54 atoms whose images lie 11.2 Å apart. There, at one mean-value k-point, away from Γ, VASP relaxed twelve defect structures with PBEsol, and then, with r²SCAN, the best at each charge that the defect held. A relaxation stops, often at its first step in the second functional, once it is predicted to gain under 4 meV more in the first or 8 meV in the second, and that gain is counted. One that runs out of steps may have up to 50 meV left. The size correction (after Kumagai and Oba) uses a static permittivity of 7.5 to 10.8 by axis.", "Only the nearest neighbours are listed, so longer bonds may be left out.", "The remaining notes are on the crystal's structure and ground state.", "The gap in r²SCAN is typically 20 to 30% too narrow, by our tests."], "caution": "Some of these results are doubtful; see the notes after them.", "structure": {"cell": {"a": 12.508, "b": 12.54, "c": 5.671, "beta": 116.63}, "sites": [["Zn", "4e", 0, 0.2132, 0.25], ["P", "8f", 0.219, 0.4152, 0.3005], ["S", "8f", 0.1067, 0.0864, 0.5923], ["S", "8f", 0.1299, 0.2854, 0.1034], ["S", "8f", 0.1515, 0.44, 0.5793]], "relaxed_in": "r²SCAN", "starting_structure": "a calculated one from the Alexandria database"}, "values": {"host_band_gap_eV": 3.04, "stable_charges": [1, -1], "transition_levels": [{"charges": "+1/-1", "above_valence_band_eV": 1.78, "below_conduction_band_eV": 1.27}]}, "ground_state": {"method": "r²SCAN", "program": "our DFT code", "energy_above_hull_meV_per_atom": 45, "magnetic_order": "none"}, "notes_on_the_results": {"notes": ["VASP then ran HSE06 on three of the defect's structures and on the perfect cell, with the atoms held. Those are the states that were stable in r²SCAN or might become so, and the hybrid hasn't tested any other charge. The valence-band top is the perfect cell's highest level, moved by r²SCAN's step from its k-point to the true top, and the gap of 3.0 eV is HSE06's by our DFT code.", "As the Fermi level rises through the gap, the defect's charge goes from +1 to −1. (+1/−1) lies 1.78 eV above the valence-band top and 1.27 eV below the conduction-band bottom. It takes more than one electron at once (negative U), and there the charge 0 lies 0.18 eV higher.", "Counting from the valence-band top, the study from r²SCAN's energies, in the same gap, has (+1/−1) at 1.77 eV.", "At a charge of +1, it has 4 S at 2.26 to 2.31 Å, where Zn had 4 S at 2.32 to 2.40 Å. At a charge of −1, it has 5 S at 2.29 to 2.51 Å, where Zn had 4 S at 2.32 to 2.40 Å, and lies 0.3 Å off the site, and one S atom has moved 1.0 Å towards the defect's site.", "At a charge of −1 at least one starting structure didn't settle, or rearranged the whole cell, and is left out.", "HSE06 often makes so wide a gap too narrow, by a few tenths of an eV or, in the widest, by over 2 eV, so levels may lie further from one edge or both than is given, and one just inside the true gap may be missed."], "on_the_method": {"known_error": "Twenty donors' levels were 0.13 eV from measured ones on average, but the eight deeper than 0.1 eV were 0.3 off and the worst 1.2."}}, "run_times": {"this_property": ["Our DFT code, r²SCAN single point (18 atoms, 24 k-points): 16 s on 4 vCPUs (Intel Xeon).", "Our DFT code, HSE06 single point with band energies (18 atoms, 24 k-points, bands at 3 k-points): 69 s on 16 vCPUs (AMD EPYC).", "Our DFT code, r²SCAN single point with band energies (18 atoms, 45 k-points, bands at 4 k-points): 18 s on 4 vCPUs (Intel Xeon).", "Our DFT code, r²SCAN DFPT Γ-point phonons, permittivity and Born charges with their ground state (18 atoms, 45 k-points, further k-points of its own for the field's response): 35 s on 16 vCPUs (AMD EPYC).", "pydefect, finite-size charge corrections, 13 runs: 2 to 3 s each on 4 vCPUs (AMD EPYC), summing to 27 s.", "Its runs, timed or not, include those on the perfect crystal, and the semilocal search for the defect's structures."]}}